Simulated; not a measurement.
{"formula": "Mn3Sb2O4I4", "space_group": "Cmce", "property": "band gap", "method": {"name": "HSE06, without phonons or spin–orbit coupling, but for the values that name the coupling", "program": "dft", "known_error": "We have no test on such magnets, and in our tests on 44 magnetic insulators of 3d metals HSE06 missed the measured gap by 0.7 eV on average."}, "notes": ["HSE06's band edges were sought on its k-mesh, at points where the ground state's bands lie at or near their edges, and where its own levels pointed to a narrower gap. So a place that symmetry doesn't fix is usually taken from those bands, and is only rough.", "Excitations within a partly filled d shell can absorb light far below this gap.", "That is with the moments along c, and is only an estimate, since a magnet's band edges may be other states in the two methods.", "Coordinates of k are in the reciprocal axes of the conventional cell.", "The remaining notes are on the crystal's structure and ground state.", "r²SCAN+U+rVV10 can choose the wrong magnetic order, or give one to a crystal that really has none."], "values": {"band_gap_eV": 2.93, "gap_type": "indirect, but nearly direct", "valence_top_at": "near k = (0.5, 0, 0.5)", "conduction_bottom_at": "near k = (0.52, 0, 0)", "least_direct_gap_eV": 2.95, "least_direct_gap_at": "near k = (0.52, 0, 0)", "band_gap_with_spin_orbit_eV": 2.88, "sizes_of_the_largest_moments_within_atomic_spheres_μB": {"Mn": 4.06}}, "structure": {"cell": {"a": 6.504, "b": 13.604, "c": 14.974}, "sites": [["Mn", "4a", 0, 0, 0], ["Mn", "8e", 0.25, 0.0115, 0.25], ["Sb", "8f", 0, 0.1012, 0.4449], ["O", "8d", 0.3082, 0, 0], ["O", "8f", 0, 0.0378, 0.3281], ["I", "8f", 0, 0.1335, 0.8417], ["I", "8f", 0, 0.1676, 0.1258]], "relaxed_in": "r²SCAN+U+rVV10 (U = 1.7 eV on Mn)", "starting_structure": "a calculated one from the Materials Project"}, "ground_state": {"method": "r²SCAN+U+rVV10", "program": "dft", "energy_above_hull_meV_per_atom": 0, "band_gap_eV": 2.24, "band_gap_with_spin_orbit_eV": 2.19, "magnetic_order": "antiferromagnetic"}, "notes_on_the_results": {"notes": ["At their nearest, the two edges' k-points lie 0.21 Å⁻¹ apart.", "The gap with spin–orbit coupling is HSE06's, less the 0.05 eV that the coupling takes from the gap in r²SCAN+U+rVV10 on this structure."]}, "run_times": {"this_property": ["HSE06 single point with band energies (26 atoms, 12 k-points, bands at 5 k-points, spin-polarised): 97 s on 32 vCPUs (AMD EPYC)."]}}